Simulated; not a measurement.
{"formula": "CaNb3O6", "space_group": "Immm", "property": "band gap", "method": {"name": "HSE06, without phonons or spin–orbit coupling", "program": "dft", "known_error": "We have no test on such magnets, and in our tests on 44 magnetic insulators of 3d metals HSE06 missed the measured gap by 0.7 eV on average."}, "notes": ["Whether the gap is direct is judged in the zone of the magnetic cell, which is twice as large as the crystal's primitive cell and folds its bands.", "An atomic sphere holds only a third to three quarters of a 4d or 5d ion's spin.", "The remaining notes are on the crystal's structure and ground state.", "r²SCAN can choose the wrong magnetic order, or give one to a crystal that really has none."], "caution": "Some of these results are doubtful; see the notes after them.", "values": {"band_gap_eV": 0.47, "gap_type": "indirect, but nearly direct", "least_direct_gap_eV": 0.49, "sizes_of_the_largest_moments_within_atomic_spheres_μB": {"Nb": 0.2}}, "structure": {"cell": {"a": 6.708, "b": 7.074, "c": 10.276}, "sites": [["Ca", "4e", 0.2474, 0, 0], ["Nb", "4f", 0.3071, 0.5, 0], ["Nb", "8l", 0, 0.2242, 0.2767], ["O", "4i", 0, 0, 0.158], ["O", "4j", 0.5, 0, 0.1594], ["O", "16o", 0.2288, 0.3025, 0.1342]], "relaxed_in": "r²SCAN", "starting_structure": "a calculated one from the Open Quantum Materials Database"}, "ground_state": {"method": "r²SCAN", "program": "dft", "energy_above_hull_meV_per_atom": 12, "band_gap_eV": 0.16, "magnetic_order": "antiferromagnetic"}, "notes_on_the_results": {"notes": ["HSE06 can hold up moments and open a false gap in a compound of a 4d or 5d metal that is really a metal, as many ruthenates and molybdates are."]}, "run_times": {"this_property": ["HSE06 single point with band energies, 3 runs (40 atoms, 18 k-points, spin-polarised): from 5.5 min to 15 min (both of those: bands at 4 k-points) on 32 vCPUs, summing to 28 min.", "PBEsol+U single point, 2 runs (40 atoms, 9 k-points, spin-polarised): 15 to 42 s each on 4 vCPUs (AMD EPYC).", "PBEsol+U single point (40 atoms, 9 k-points, spin-polarised): 48 s on 16 vCPUs (AMD EPYC).", "PBEsol+U search for the lowest filling of the orbitals (40 atoms, 9 k-points, spin-polarised, light settings): 16 min on 4 vCPUs (AMD EPYC).", "HSE06 single point with band energies, with its SCF unconverged (40 atoms, 18 k-points, bands at 4 k-points, spin-polarised): 4.3 min on 32 vCPUs (Intel Xeon).", "Together these used 18 vCPU-hours."]}}